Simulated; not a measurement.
{"formula": "AgTeO4", "space_group": "P2_1/c", "property": "relaxed structure and formation energy", "method": {"name": "r²SCAN", "program": "our DFT code", "known_error": "On oxides and halides in our tests, it missed measured formation enthalpies by 0.07 eV per atom and volumes by 1% on average. Its competing phases and elements may have used any of our builds. Put on one zero, their energies agreed within 0.13 meV per atom in nine of ten, but about one magnetic run in fifty ended in another state."}, "notes": ["A learned potential took the relaxation's first steps, and DFT finished it. No distortion of lower symmetry was looked for, except any that an order of spins or orbitals brings, so the crystal may be unstable against one.", "The values with spin–orbit coupling rest on a further run, with no atom moved and the spins started along c. All the others leave it out. In our tests on six compounds, our DFT code and VASP differed by 0.01 eV per atom on average in the coupling's effect on the formation energy.", "The hull is built from a list of measured and predicted phases of these elements, in the same method. Most of those were relaxed by a learned potential and then loosely by DFT, which in a few left the potential's cell as it was.", "In our tests the cohesive energies of 22 transition metals missed by 0.4 eV per atom on average, and a compound carries its elements' errors in proportion.", "A label such as O1 counts that element's sites, in the structure's order.", "The formation energy is relative to fcc Ag, trigonal Te and O₂ molecules.", "Its gap is called direct or indirect in the zone of the magnetic cell, which is twice as large as the crystal's primitive cell and folds its bands.", "r²SCAN can choose the wrong magnetic order, or give one to a crystal that really has none."], "caution": "Some of these results are doubtful; see the notes after them.", "values": {"formation_energy_eV_per_atom": -0.724, "energy_above_hull_meV_per_atom": 0, "cohesive_energy_eV_per_atom": 3.47, "band_gap_eV": 0.19, "gap_is_direct": false, "least_direct_gap_eV": 0.27, "density_g_per_cm3": 6.97, "volume_Å3_per_atom": 11.89, "magnetic_order": "antiferromagnetic", "kind_of_order_is_decided_in_this_method": true, "net_moment_μB_per_formula_unit": 0.0, "formation_energy_with_spin_orbit_eV_per_atom": -0.714, "band_gap_with_spin_orbit_eV": 0.16, "dimensions_of_bonding": 3, "is_polar": false, "nearest_neighbours_Å": {"Te–O": 1.9, "Ag–O": 2.12}, "neighbours": {"Ag": "8 O (4 at 2.12 to 2.20 and 4 at 2.74 to 2.94 Å) [2 more O at 3.39 Å]", "Te": "6 O (2 at 1.90, 2 at 1.95 and 2 at 1.96 Å) [TeO₆ octahedron, angles 86 to 94°]", "O1": "1 Te at 1.90 Å and 2 Ag at 2.12 and 2.20 Å", "O2": "2 Te at 1.95 and 1.96 Å (136° apart) and 2 Ag at 2.74 and 2.94 Å"}, "shortest_distances_of_other_pairs_Å": {"Ag–Ag": 3.62}, "lowest_mixture_of_other_formulas": [{"formula": "Ag2Te2O7", "space_group": "Imma", "share_of_atoms": 0.917, "formation_energy_eV_per_atom": -0.772, "structure_is_from": "the Materials Project"}, {"formula": "O2", "space_group": "C2/m", "share_of_atoms": 0.083, "formation_energy_eV_per_atom": -0.028, "structure_is_from": "the Materials Project"}], "energy_above_that_mixture_meV_per_atom": -14}, "structure": {"cell": {"a": 5.679, "b": 4.829, "c": 5.393, "beta": 105.21}, "sites": [["Ag", "2a", 0, 0, 0], ["Te", "2d", 0.5, 0, 0.5], ["O", "4e", 0.1785, 0.1429, 0.3744], ["O", "4e", 0.3863, 0.6896, 0.2687]], "relaxed_in": "r²SCAN", "before_relaxation": {"source": "a guess, made by putting other elements into another crystal's structure, and relaxing or resizing it with learned potentials", "space_group": "P2_1/c", "cell": {"a": 5.707, "b": 4.844, "c": 5.43, "beta": 105.74}, "sites": [["Ag", "2a", 0, 0, 0], ["Te", "2d", 0.5, 0, 0.5], ["O", "4e", 0.1789, 0.1502, 0.3695], ["O", "4e", 0.3819, 0.6933, 0.2628]]}}, "notes_on_the_results": {"notes": ["Through its 8 O, Ag shares edges with 4 Ag and 4 Te, and corners with 4 Te. Through its 6 O, Te shares edges with 4 Ag, and corners with 4 Ag and 4 Te (Te–O–Te 136°).", "Learned potentials relaxed some other structures of this formula and put them higher, and DFT didn't calculate them, so one may still be lower. Of those with another symmetry than this one, the nearest are in space groups Cmmm and P-1, and are estimated to lie about 85 and 255 meV per atom higher.", "The relaxed crystal is itself among the listed phases, one built by analogy with a form of AgNpO₄.", "Spin–orbit coupling changes the gap by at most a third, and on average narrows the direct gaps by under a third of the least one, so the bands are taken not to be inverted by it.", "Without a U, the gap in r²SCAN of a compound with moments on an open d shell can be several times too narrow."]}, "run_times": {"relaxation_and_ground_state": ["The learned potential PET-MAD, first guess at the structure, which DFT may not use (12 atoms): 16 s on 4 vCPUs (AMD EPYC).", "Our DFT code, r²SCAN single point, 8 runs (12 atoms): from 12 s (200 k-points, light settings) to 24 s (72 k-points, spin-polarised) on 4 vCPUs (AMD EPYC), summing to 2.2 min.", "Our DFT code, r²SCAN single point, 17 runs: from 10 s (12 atoms, 200 k-points, spin-polarised, light settings) to 47 s (12 atoms, 600 k-points, spin-polarised) on 16 vCPUs (AMD EPYC), summing to 6.1 min.", "Our DFT code, r²SCAN relaxation, 7 runs (spin-polarised): from 16 s (24 atoms, 72 k-points, 5 steps) to 64 s (24 atoms, 90 k-points, 6 steps) on 16 vCPUs (AMD EPYC), summing to 3.7 min.", "Our DFT code, r²SCAN single point with band energies, 4 runs (24 atoms, spin-polarised): from 11 s (50 k-points, bands at 14 k-points) to 40 s (144 k-points, bands at 151 k-points) on 16 vCPUs (AMD EPYC), summing to 91 s.", "Our DFT code, r²SCAN+SOC single point with band energies, 2 runs (24 atoms, 50 k-points): 2.4 min (bands at 14 k-points) and 31 min (with a search for the band edges over many further k-points) on 16 vCPUs.", "Together these used 12 vCPU-hours."]}}